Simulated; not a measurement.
{"formula": "CaSeO4", "space_group": "I4_1/a", "property": "surface energy and band edges", "of": {"face": "(1 1 2)", "termination": "O, with O at 0.80 Å, O at 0.93 Å and O at 1.47 Å beneath it as cut"}, "method": {"name": "r²SCAN on a slab, with HSE06 for the band edges that are marked so", "program": "dft", "known_error": "In our tests on ten faces, ionisation energies were on average 0.4 eV off in HSE06 and 0.8 in r²SCAN, and up to 1.1 and 1.7 too low (MgO), and seven faces' affinities 0.3 and 0.4 eV off on average, and up to 0.9 and 1.2; the surface energy is untested."}, "notes": ["The band edges are the crystal's own, and leave out the face's states in the gap.", "The cut isn't flat, but goes round some atoms.", "The cut breaks 16.4 Ca–O (2.44 to 2.50 Å) bonds per nm², for the two new faces together.", "The slab is bare and stoichiometric. A learned potential (PET-OMat) chose its cut and starting positions, from which r²SCAN relaxed it, with its middle held. A reconstruction may have been missed.", "The remaining notes are on the crystal's structure and ground state.", "The gap in r²SCAN is typically 20 to 30% too narrow, by our tests."], "structure": {"origin_choice": 2, "cell": {"a": 5.055, "c": 11.631}, "sites": [["Ca", "4a", 0, 0.25, 0.125], ["Se", "4b", 0, 0.25, 0.625], ["O", "16f", 0.1319, 0.009, 0.7014]], "relaxed_in": "r²SCAN", "starting_structure": "a calculated one from the Materials Project", "slab": {"atoms": 72, "thickness_A": 18.3, "surface_cell": {"a": 6.83, "b": 7.15, "gamma": 90.0}}}, "values": {"surface_energy_J_per_m2": 0.62, "ionisation_energy_eV": 8.31, "electron_affinity_eV": 3.85, "ionisation_energy_hse06_eV": 9.22, "electron_affinity_hse06_eV": 3.44, "gap_at_face_eV": 3.99, "filled_surface_states_above_valence_top_eV": 0.47, "tensile_surface_stress_averaged_over_directions_N_per_m": 1.3, "outer_atoms_move_out_from_slab_middle_A": {"O": 0.13}}, "ground_state": {"method": "r²SCAN", "program": "dft", "energy_above_hull_meV_per_atom": 0, "magnetic_order": "none"}, "run_times": {"this_property": ["The learned potential PET-OMat, first guess at the structure, which DFT may not use (12 atoms): 9 s on 4 vCPUs (Intel Xeon).", "The learned potential PET-OMat, screening and relaxations of candidate slabs, 3 runs (at most 128 atoms): from 2.0 min (1 face) to 13 min (13 faces) on 16 vCPUs (AMD EPYC), summing to 18 min.", "r²SCAN relaxation in a fixed cell, 6 runs (cell with vacuum): from 13 s (36 atoms, 16 k-points, 2 steps) to 33 s (72 atoms, 9 k-points, 6 steps) on 16 vCPUs (AMD EPYC), summing to 2.1 min.", "r²SCAN single point, 7 runs: from 9 s (12 atoms, 72 k-points) to 31 s (36 atoms, 16 k-points, cell with vacuum) on 4 vCPUs (AMD EPYC), summing to 2.0 min.", "r²SCAN single point, 5 runs (cell with vacuum): from 11 s (36 atoms, 12 k-points) to 22 s (60 atoms, 12 k-points) on 16 vCPUs (AMD EPYC), summing to 78 s.", "r²SCAN single point with band energies, 3 runs (cell with vacuum): from 30 s (36 atoms, 16 k-points, bands at 38 k-points) to 52 s (60 atoms, 12 k-points, bands at 29 k-points) on 16 vCPUs (AMD EPYC), summing to 2.1 min.", "r²SCAN single point with band energies, 2 runs (12 atoms, bands at 1 k-point): 6 s (32 k-points) and 7 s (4×4×4 k-mesh) on 4 vCPUs (AMD EPYC).", "HSE06 single point with band energies (12 atoms, 32 k-points, bands at 1 k-point): 8 s on 16 vCPUs (AMD EPYC).", "HSE06 single point, 3 runs (cell with vacuum): from 19 s (24 atoms, 9 k-points) to 46 s (48 atoms, 4 k-points) on 16 vCPUs (AMD EPYC), summing to 95 s.", "Together these used 6.8 vCPU-hours.", "These runs were for 3 cuts of its faces together."]}}